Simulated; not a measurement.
{"formula": "NaBO2", "space_group": "R-3c", "property": "relaxed structure and ground state", "method": {"name": "r²SCAN+D3", "program": "dft", "in_general": "The crystal is relaxed with density functional theory in a plane-wave PAW code, using r²SCAN+D3, with spin. That is r²SCAN, a meta-GGA functional, with the D3(BJ) correction for dispersion forces. DFT starts from a learned potential's guess (PET-MAD or PET-OMat) where that lies near the starting structure, and from the starting structure too where the guess goes far. A few collinear magnetic orders are tried wherever a moment survives, and the relaxation keeps the starting symmetry unless such an order lowers it. All this is at 0 K, for perfectly ordered crystals, without zero-point energy, spin–orbit coupling or a Hubbard U. D3 adds an attraction between pairs of atoms, whose strength goes by their elements and their numbers of neighbours. It is used with Becke–Johnson damping and without its three-body term. D4 has one, but its pair terms differ too, since they depend on charges and have other fitted numbers. In the binding between layers, chains or molecules, that difference outweighed the triples in about half of 38 crystals that we compared. For some elements the pairs' strength can change abruptly with the number of neighbours, which put steps of up to 75 meV per atom in the energies of their measured crystals as we scaled the cells. Such steps turned up with Cr, Mn, Fe, Co, Ni, Ge, Mo, Tc, Ru, Pd, In, Sn, W, Re, Tl and Pb, though seldom with some of them."}, "structure": {"cell": {"a": 11.819, "c": 6.257}, "sites": [["Na", "18e", 0.438, 0, 0.25], ["B", "18e", 0.1216, 0, 0.25], ["O", "18e", 0.2321, 0, 0.25], ["O", "18e", 0.8831, 0, 0.25]], "relaxed_in": "r²SCAN+D3", "starting_structure": "a calculated one from the Materials Project", "before_relaxation": {"space_group": "R-3c", "cell": {"a": 11.839, "c": 6.311}, "sites": [["Na", "18e", 0.4368, 0, 0.25], ["B", "18e", 0.1218, 0, 0.25], ["O", "18e", 0.2323, 0, 0.25], ["O", "18e", 0.8832, 0, 0.25]]}}, "values": {"volume_Å3_per_atom": 10.51, "density_g_per_cm3": 2.6, "formation_energy_eV_per_atom": -2.463, "band_gap_eV": 5.01, "least_direct_gap_eV": 5.01, "magnetic_order": "none"}, "notes_on_the_results": {"notes": ["Relaxed NaBO₂: space group R-3c, 24 atoms in the primitive cell, 10.51 Å³ per atom, 2.60 g/cm³", "Neighbours: Na has 7 O at 2.41 to 2.57 Å. B has 3 O (1 at 1.31 and 2 at 1.41 Å). O1 has 1 B at 1.31 Å and 5 Na (2 at 2.41, 1 at 2.43 and 2 at 2.57 Å). O2 has 2 B at 1.41 Å (124° apart) and 2 Na at 2.45 Å. The shortest Na–B distance is 2.81 Å and Na–Na 2.99 Å.", "Formation energy: −2.463 eV per atom, from bcc Na (space group Im-3m), α-rhombohedral B (space group R-3m) and O₂ molecules.", "Magnetism: no moments survive from a start with parallel spins.", "Band gap (r²SCAN+D3): 5.01 eV, direct, at Γ."]}, "run_times": {"this_calculation": ["The learned potential PET-MAD, first guess at the structure, which DFT may not use (24 atoms): 12 s on 4 vCPUs (Intel Xeon).", "r²SCAN+D3 single point, 2 runs (24 atoms): 10 s (54 k-points, spin-polarised) and 10 s (175 k-points) on 4 vCPUs (AMD EPYC).", "r²SCAN+D3 relaxation (24 atoms, 54 k-points, 7 steps): 6 s on 16 vCPUs (AMD EPYC).", "r²SCAN+D3 single point with band energies (24 atoms, 54 k-points, bands at 48 k-points): 4 s on 16 vCPUs (AMD EPYC).", "r²SCAN+D3 single point with band energies (24 atoms, 54 k-points, bands at 3 k-points): 6 s on 4 vCPUs (AMD EPYC).", "s-dftd3, D3 dispersion energies at several volumes (24 atoms): 1 s on 4 vCPUs (Intel Xeon).", "Together these used 5.3 vCPU-minutes."]}}